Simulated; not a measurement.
{"subject": "Diffusion of one P adatom on fcc Co(100)", "series": ["Adatoms on fcc Co(100), in which the adatom changes", "P adatoms on metals' fcc (100) faces, in which the substrate's metal changes"], "substrate": "The cell has Co₈₀ and one adatom, in 10.06 × 10.06 Å at 90°, and is 22.8 Å high. It was cut from the fcc crystal (a = 3.557 Å in RPBE), with close-packed rows along x, and its lowest 32 atoms are held. In RPBE the slab's moments of over 0.3 μB are all parallel. The clean slab was relaxed in each semilocal method, also from one random shake, which found nothing lower by over 0.02 eV. No other reconstruction was tried, whatever the real face does.", "method": {"RPBE": "Plane-wave PAW in the DFT code, with a cutoff of 420 eV (the middle of a smooth one), 3 × 3 k-points centred on Γ, Gaussian smearing of 0.15 eV extrapolated to zero, and a dipole correction. Spin is collinear, with a free moment. Each site and saddle is converged to 0.03 eV/Å on DFT's own forces, and each saddle's DFT curvature along its path is negative or nearly zero, unless a doubt says otherwise. Forces had an SCF tolerance of 1e-6 eV an atom, which is looser than the default. Each energy had the default, and the program's search for lower electronic states. In a magnetic slab that search keeps the order of the slab's moments.", "r²SCAN+rVV10": "Converged in the same way at its own lattice constant (-1.5%), with a cutoff of 510 eV. Its points began at RPBE's, and it had no search of its own for other sites or paths.", "search": "The learned potential PET-OMat-S v1.0.0, corrected to this case's 8 RPBE points, proposed the structures. From 5 unlike places it found 1 site and traced 1 path between sites. Exchange with the surface's atoms isn't covered. Every energy here is DFT's, but which sites a saddle joins, and the stability of each point in other directions, rest on that corrected potential.", "left_out": "The energies have no zero-point or thermal part, and no spin–orbit coupling. The cell is neutral, and the surface has no defects but those named."}, "known_errors": ["Against 87 measured barriers on flat faces, mostly of metals, r²SCAN+rVV10's median error is 26% (0.08 eV), more often too high than too low, which misses our mark of 20%. Between cases that share an adatom or a substrate and differ by over 0.1 eV, it has the right order in 169 of 186 pairs, with a mean error of 47% of the mean difference. The measurements have errors too, and those of different laboratories sometimes differ severalfold. On the 67 that all three have, the median errors are 25% in r²SCAN+rVV10, 26% in PBEsol and 19% in RPBE.", "Against 26 measured adsorption energies of metal atoms, nearly all on metals, r²SCAN+rVV10's median error is 26% (0.53 eV; always guessing the measured median gives 15%), and it binds too strongly in 21. That misses our mark of 10%.", "A harder search from other starts, begun on another potential, was made for 24 random cases of this sort. It changed none of 31 barriers by over 0.03 eV, and 2 more had a value in only one of the searches. Rearranged structures are only met by chance, and it met one over 0.1 eV below the usual search's lowest in 1 of those cases. In one its lowest site was 1.6 eV (20%) higher.", "In 15 random cases on flat metals, two more layers with a finer k-mesh and more vacuum changed barriers by a mean of 0.01 eV (2% of their mean size) and at most 0.03 eV, and adsorption energies by a mean of 0.04 eV (1% or less of their mean size) and at most 0.14 eV. In 1 case the larger cell gave no barrier. In one more the two cells' lowest sites were unlike structures, 2.8 eV apart.", "In 11 random cases on flat metals, a wider cell changed barriers by a mean of 0.01 eV (3% of their mean size) and at most 0.07 eV, and adsorption energies by a mean of 0.04 eV (1% of their mean size) and at most 0.11 eV. In one more the two cells' lowest sites were unlike structures, 1.1 eV apart."], "meanings": "An adsorption energy is from the clean slab and the free atom, and is negative where the atom binds. A barrier for hopping is the highest saddle on the lowest route that was found from the adatom's lowest site to a copy of it, less that site's energy. A structure counts as rearranged, and not as a site, if an atom of the slab has left its place, or if the adatom lies over 2 Å below where it would touch the slab from above (by covalent radii).", "doubts": ["Some of these results are doubtful; see the notes after them."], "energies_eV": {"barrier for hopping, in the easiest direction": {"RPBE": 1.003, "r²SCAN+rVV10": 1.047}, "adsorption energy": {"RPBE": -4.915, "r²SCAN+rVV10": -5.285}}, "rates_per_second": {"about": "At 25, 100, 250 and 400 °C, for crossing one copy of that saddle from the site that its barrier counts from, by transition-state theory with no tunnelling or recrossing. Every method takes RPBE's prefactors, which treat the adatom alone, on a held slab, as a quantum harmonic oscillator. The prefactors haven't been checked against measurements, and an error of 0.1 eV in a barrier changes a rate 49-fold at 25 °C and 5.6-fold at 400 °C.", "hopping, in the easiest direction": {"prefactor": "5.9e12, 5.9e12, 5.8e12, 5.8e12 (from vibrations of 6.9, 6.9 and 8.1 THz at the site, and 6.5 and 10.4 THz across the saddle)", "RPBE": "6.6e-5, 1.7e-1, 1.3e3, 1.8e5", "r²SCAN+rVV10": "1.2e-5, 4.2e-2, 4.8e2, 8.4e4"}}, "routes_in_RPBE": {"barrier for hopping, in the easiest direction": "Routes of this height span the whole plane. On the corrected potential one of them has 1 move, of 2.5 Å, and advances by (0.0, -2.5) Å."}, "sites_and_saddles_in_RPBE": {"lowest site": {"place": "a fourfold hollow", "nearest_neighbours_A": "4 Co at 2.25", "height_over_the_clean_slab's_outermost_atom_A": 1.37, "most_displaced_atom_of_the_slab": "Co, by 0.06 Å", "adatom's_Bader_charge_e": -0.46, "adatom's_Hirshfeld_moment_muB_along_the_top_layer's": 0.0, "change_in_the_work_function_eV": 0.18, "atoms_around_the_adatom_A": "P 0.00 0.00 0.00; Co 1.29 -1.29 -1.33; Co -1.29 -1.29 -1.33; Co 1.29 1.29 -1.33; Co -1.29 1.29 -1.33; Co 0.00 0.00 -3.07; Co 2.51 0.00 -3.06; Co 0.00 2.51 -3.06; Co -2.51 0.00 -3.06; Co 0.00 -2.51 -3.06"}, "saddle of the hop": {"energy_over_the_lowest_site_eV": 1.003, "place": "a bridge", "nearest_neighbours_A": "2 Co at 2.13", "height_over_the_clean_slab's_outermost_atom_A": 1.7, "most_displaced_atom_of_the_slab": "Co, by 0.03 Å", "adatom's_Bader_charge_e": -0.29, "adatom's_Hirshfeld_moment_muB_along_the_top_layer's": -0.06, "change_in_the_work_function_eV": 0.19, "adatom's_rough_share_of_the_motion_along_the_path": 0.93, "atoms_around_the_adatom_A": "P 0.00 0.00 0.00; Co 1.28 0.00 -1.70; Co -1.28 0.00 -1.70; Co 1.25 2.49 -1.68; Co 1.25 -2.49 -1.68; Co -1.26 2.49 -1.68; Co -1.26 -2.49 -1.68; Co 0.00 -1.26 -3.43; Co 0.00 1.26 -3.43; Co 3.76 0.00 -1.71; Co -3.76 0.00 -1.71"}}, "clean_surface": {"work_function_eV": {"RPBE": 4.36, "r²SCAN+rVV10": 4.43}, "top_layer's_d_band_centre_from_the_Fermi_level_eV": {"RPBE": {"Co": -1.45}}, "largest_Hirshfeld_moment_of_an_atom_muB": {"RPBE": 1.9, "r²SCAN+rVV10": 1.97}}, "free_atom": {"moment_muB": {"RPBE": 3.0, "r²SCAN+rVV10": 3.0}}, "notes_on_the_results": {"doubts": ["For the saddle of the hop, the program warned in RPBE that it couldn't confirm the electronic state as the lowest."]}, "run_times": ["r²SCAN+rVV10 relaxation of a bulk metal in the DFT code (1 atoms): 13 s on 8 vCPUs (AMD EPYC).", "r²SCAN+rVV10 relaxation of a clean slab (80 atoms): 447 s on 16 vCPUs (AMD EPYC).", "RPBE relaxation of a bulk metal in the DFT code (1 atoms): 6 s on 8 vCPUs (AMD EPYC).", "RPBE relaxation of a clean slab, 2 runs (80 atoms): 51 to 376 s each on 16 vCPUs (AMD EPYC, Intel Xeon).", "search for sites and paths on the learned potential PET-OMat-S v1.0.0 (81 atoms): 45 s on 8 vCPUs (Intel Xeon).", "RPBE single points that steer the search in the DFT code, 3 runs (81 atoms): 10 to 16 s each on one H100.", "search for sites and paths on the learned potential PET-OMat-S v1.0.0, corrected to the DFT points so far, 2 runs (81 atoms): 140 to 175 s each on 8 vCPUs (AMD EPYC).", "RPBE points that settle a minimum, and its search for lower states, in the DFT code (81 atoms): 33 s on one H100.", "RPBE points that settle a saddle, and its search for lower states, in the DFT code (81 atoms): 52 s on one H100.", "RPBE single point of a clean slab, with the search for lower states, in the DFT code (80 atoms): 361 s on 16 vCPUs (AMD EPYC).", "RPBE states of a free atom in the DFT code (1 atoms): 13 s on 8 vCPUs (AMD EPYC).", "RPBE single points for the adatom's vibrations in the DFT code, 2 runs (81 atoms): 26 to 27 s each on one H100.", "r²SCAN+rVV10 single point of a clean slab, with the search for lower states, in the DFT code (80 atoms): 563 s on 16 vCPUs (Intel Xeon).", "r²SCAN+rVV10 states of a free atom in the DFT code (1 atoms): 63 s on 8 vCPUs (AMD EPYC).", "r²SCAN+rVV10 points that settle a minimum, and its search for lower states, in the DFT code (81 atoms): 56 s on one H100.", "r²SCAN+rVV10 points that settle a saddle, and its search for lower states, in the DFT code (81 atoms): 75 s on one H100."]}